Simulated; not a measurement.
{"material": "amorphous SiO₂/largely crystalline HfO₂ with an oxide layer of Nb", "family": "dipole layers between amorphous silica and largely crystalline hafnia", "design": {"dopant": "Nb", "codopant": null, "share": 50}, "added_cations_1e14_per_cm2": {"Nb": 7.26}, "method": "Learned potentials made this structure. NEP89 quenched the two films, and PET-MAD relaxed them, and then, with every mass set to 25 u, melted the middle of the stack at 5000 K, held it at 3200 K for 4.5 ps, cooled it to 1400 K in 9 ps and then to 100 K, and relaxed it. r²SCAN at 500 eV (PAW, Γ point, dipole correction) then relaxed it for up to 12 steps, towards 0.12 eV/Å. Atoms tagged 0 stayed where the potentials put them, and those tagged 2 moved as one body. The undoped stacks' and crystalline oxides' values were calculated beforehand in the DFT code, with the same PAW files. A threshold shift is the vacuum step of a blank, which is the same stack with a layer of HfO₂, less this stack's.", "check_against_measurements": "This method missed its check: for six elements, differences between mean shifts were 0.32 V off, where 0.25 was allowed and predicting no change gives 0.44. That supports a large change's direction, and not its size. The other quantities are unchecked. No measured shift was compared for Nb.", "limits": "There is no silicon channel, gate metal or fixed charge, and the layer was put at the interface by hand. The potentials have no explicit long-range electrostatics. PET-MAD's energies favour large dipoles more than r²SCAN's do, so it probably exaggerates differences between layers. The slab's free faces can set its gap. The melt's height is fixed by an assumed volume for each oxide, which the added thickness mostly repeats.", "note": "This is one small glass. Its step scatters from glass to glass by 0.6 to 1.2 V, depending on the layer, so only the mean of many is a prediction. A state's shares are as the DFT code divides it among the atoms, and another division would give other shares.", "zero_of_the_shifts": "The blank only adds HfO₂ to HfO₂, which should shift nothing, yet its vacuum step lies 0.26 ± 0.05 V from that of the stack with no layer, for an unknown cause. So the zero of these shifts is unsure by about that much, and those from the blank were mostly more negative than the measured ones. This layer's mean shift is negative from the blank and positive from the stack with no layer, so the calculation doesn't show which way it moves a threshold.", "threshold_shift_of_all_cells_V": {"mean": -0.194, "standard_error": 0.054, "cells": 128, "mean_from_the_stack_with_no_layer": 0.071}, "r2SCAN": {"vacuum_step_hafnia_less_silica_eV": -1.211, "slab_gap_eV": 2.731, "highest_filled_state_shares": {"Si": 0.0, "O": 0.93, "Hf": 0.05, "Nb": 0.02}, "lowest_empty_state_shares": {"Si": 0.0, "O": 0.3, "Hf": 0.03, "Nb": 0.67}, "threshold_shift_V": 0.25, "largest_force_left_eV_per_angstrom": 0.087, "dopants": {"Nb": {"effective_coordination_number": 4.69, "oxygen_bond_angstrom": 1.915, "share_of_its_oxygens_on_Si": 0.23, "share_of_its_oxygens_on_Hf": 0.57}}, "Si_O_Si_bridges": 44, "oxygens_on_one_Si": 8, "O_O_bonds": 0}, "structure_from_the_learned_potentials": {"cell_angstrom": [10.5, 10.5, 30.0], "elements": "Si O Si O O Si Si O Si O O O O Si O Si O O O O Si O Si O O Si Si Si O O O O Si O O Si O O O Si O O O Si O Si O O O O O O O Si Si O O O O O O O Si Si Si O Si O O Si O O Hf Hf Hf Hf Hf O O O Hf Hf O Hf Hf O O O O O O Hf O O O O O O Hf Hf O Hf O O O O O O Hf O O O Hf O Hf O Hf Hf O O O O O Hf O Hf O O O O O Hf Hf O Hf Hf O O O O O O O O Nb O O Nb Nb Nb O O O Nb O O O O O Nb O O O O O O Nb O O O Nb O", "tags": "1111001010010000000001011110000101010010101000101011001100011111111100112221222221112211211212121111121211121212221211212212121212211221211121221111111111111111111111111111", "positions_angstrom": [[7.844, 5.131, 8.95], [4.322, 1.879, 12.576], [0.94, 2.033, 12.667], [3.561, 2.815, 19.366], [0.617, 8.298, 5.845], [5.634, 7.336, 8.525], [5.016, 5.173, 13.759], [6.863, 6.361, 8.975], [8.405, 7.786, 12.52], [8.092, 10.269, 7.921], [0.619, 5.64, 5.98], [4.967, 8.143, 9.719], [3.835, 1.949, 5.354], [0.667, 4.243, 6.81], [4.625, 6.351, 7.699], [8.202, 0.136, 6.326], [4.425, 3.103, 7.596], [7.179, 9.641, 5.515], [0.771, 4.534, 8.409], [8.822, 2.155, 8.555], [4.677, 1.736, 8.434], [5.594, 4.854, 12.252], [8.435, 2.931, 7.188], [2.453, 9.039, 9.815], [4.517, 3.817, 14.535], [0.564, 7.067, 11.527], [3.582, 1.36, 11.216], [1.352, 7.004, 6.441], [7.817, 1.752, 6.204], [5.42, 7.312, 5.353], [9.778, 3.491, 6.488], [9.346, 2.936, 15.018], [3.579, 0.453, 5.997], [0.484, 3.605, 12.793], [2.006, 3.444, 6.378], [3.858, 8.866, 10.612], [9.753, 10.49, 5.846], [1.272, 7.04, 8.074], [3.954, 7.948, 11.91], [5.799, 8.831, 5.919], [4.169, 10.37, 11.083], [2.869, 7.014, 5.892], [2.0, 1.654, 11.487], [7.788, 0.97, 8.969], [6.238, 1.427, 8.758], [0.658, 9.84, 6.342], [7.566, 4.467, 10.414], [2.009, 0.063, 5.788], [9.292, 5.882, 8.883], [0.725, 9.852, 7.951], [8.121, 0.666, 10.523], [7.452, 0.943, 14.007], [3.978, 0.544, 7.575], [3.627, 3.347, 6.2], [3.156, 7.581, 13.256], [0.149, 10.495, 10.318], [5.976, 8.555, 7.512], [4.214, 4.76, 5.601], [7.401, 4.099, 7.711], [9.038, 9.62, 18.663], [0.166, 8.031, 10.226], [3.952, 2.079, 9.84], [7.11, 5.214, 11.788], [0.424, 5.956, 9.052], [9.415, 0.138, 11.359], [3.698, 6.103, 13.693], [0.895, 9.331, 9.489], [7.311, 6.846, 11.747], [4.566, 9.791, 5.436], [4.319, 6.324, 6.096], [4.274, 0.846, 15.423], [0.951, 5.79, 10.598], [6.831, 4.388, 23.115], [9.418, 2.635, 24.214], [4.168, 9.638, 24.206], [10.259, 6.104, 20.585], [9.42, 9.635, 24.211], [8.271, 0.889, 24.639], [5.422, 6.136, 22.631], [2.7, 6.137, 22.826], [1.584, 4.388, 23.118], [4.975, 6.421, 20.63], [9.923, 5.677, 15.191], [10.312, 2.7, 20.58], [9.417, 6.134, 24.213], [5.462, 4.391, 24.59], [0.132, 1.139, 16.87], [6.063, 4.443, 20.732], [0.211, 7.89, 24.58], [9.346, 9.752, 15.662], [0.672, 5.835, 18.792], [1.584, 7.889, 23.11], [10.452, 7.648, 17.112], [8.27, 4.388, 24.642], [3.524, 0.22, 17.974], [0.211, 4.384, 24.588], [7.846, 7.253, 16.936], [3.992, 8.117, 20.622], [3.809, 9.236, 16.31], [2.109, 4.29, 18.804], [1.314, 4.357, 20.913], [6.833, 7.883, 23.112], [1.852, 1.855, 14.042], [2.697, 2.64, 22.83], [6.564, 0.908, 20.951], [5.676, 4.704, 17.3], [6.206, 9.376, 15.803], [0.173, 2.63, 22.632], [5.226, 2.539, 20.488], [7.952, 6.134, 22.82], [6.588, 7.935, 20.981], [5.418, 2.646, 22.63], [6.834, 0.888, 23.112], [2.697, 9.639, 22.818], [0.017, 9.54, 20.486], [5.46, 0.89, 24.579], [7.83, 0.859, 19.195], [5.22, 9.6, 20.558], [8.271, 7.881, 24.639], [9.239, 4.351, 20.835], [7.946, 2.64, 22.825], [3.021, 7.892, 24.637], [9.269, 0.839, 20.645], [4.168, 2.64, 24.216], [8.405, 4.451, 17.07], [1.582, 0.888, 23.112], [9.164, 7.918, 20.575], [3.021, 0.886, 24.637], [1.366, 0.784, 21.004], [0.17, 9.639, 22.626], [5.462, 7.888, 24.583], [4.236, 6.133, 17.556], [7.033, 4.538, 18.592], [3.02, 4.391, 24.647], [4.169, 6.139, 24.216], [7.738, 7.971, 19.143], [5.42, 9.634, 22.623], [6.49, 9.671, 18.965], [6.493, 2.529, 18.968], [8.694, 6.065, 18.947], [0.176, 6.133, 22.633], [1.112, 7.868, 21.021], [0.211, 0.883, 24.586], [7.944, 9.635, 22.83], [9.845, 5.823, 17.282], [3.38, 7.963, 17.705], [6.07, 6.568, 18.932], [9.645, 2.627, 17.006], [6.748, 7.436, 15.485], [3.724, 2.114, 14.328], [3.999, 0.73, 20.617], [10.085, 1.138, 12.48], [9.73, 6.805, 12.426], [2.549, 0.993, 19.308], [8.111, 4.559, 12.904], [6.31, 5.829, 14.503], [0.377, 4.087, 17.147], [1.627, 7.476, 12.649], [7.904, 1.323, 16.978], [0.229, 9.542, 17.026], [3.365, 8.655, 14.396], [8.892, 9.228, 11.973], [7.833, 8.066, 13.998], [4.968, 7.328, 16.024], [2.864, 4.859, 17.081], [1.113, 10.029, 18.809], [9.63, 4.359, 13.941], [3.605, 5.545, 19.494], [1.168, 2.424, 19.003], [1.775, 9.608, 16.152], [7.67, 0.118, 15.5], [9.052, 2.583, 18.842]]}, "structure_after_r2SCAN": {"cell_angstrom": [10.5, 10.5, 30.0], "elements": "Si O Si O O Si Si O Si O O O O Si O Si O O O O Si O Si O O Si Si Si O O O O Si O O Si O O O Si O O O Si O Si O O O O O O O Si Si O O O O O O O Si Si Si O Si O O Si O O Hf Hf Hf Hf Hf O O O Hf Hf O Hf Hf O O O O O O Hf O O O O O O Hf Hf O Hf O O O O O O Hf O O O Hf O Hf O Hf Hf O O O O O Hf O Hf O O O O O Hf Hf O Hf Hf O O O O O O O O Nb O O Nb Nb Nb O O O Nb O O O O O Nb O O O O O O Nb O O O Nb O", "tags": "1111001010010000000001011110000101010010101000101011001100011111111100112221222221112211211212121111121211121212221211212212121212211221211121221111111111111111111111111111", "positions_angstrom": [[7.827, 5.116, 8.954], [4.247, 1.762, 12.571], [0.873, 1.933, 12.669], [3.122, 2.7, 19.416], [0.617, 8.298, 5.845], [5.634, 7.336, 8.525], [4.851, 5.089, 13.659], [6.863, 6.361, 8.975], [8.286, 7.693, 12.519], [8.092, 10.269, 7.921], [0.619, 5.64, 5.98], [4.931, 8.1, 9.726], [3.835, 1.949, 5.354], [0.667, 4.243, 6.81], [4.625, 6.351, 7.699], [8.202, 0.136, 6.326], [4.425, 3.103, 7.596], [7.179, 9.641, 5.515], [0.771, 4.534, 8.409], [8.822, 2.155, 8.555], [4.677, 1.736, 8.434], [5.477, 4.755, 12.174], [8.435, 2.931, 7.188], [2.376, 8.901, 9.83], [4.342, 3.758, 14.46], [0.453, 7.01, 11.499], [3.511, 1.347, 11.175], [1.352, 7.004, 6.441], [7.817, 1.752, 6.204], [5.42, 7.312, 5.353], [9.778, 3.491, 6.488], [9.114, 2.771, 15.115], [3.579, 0.453, 5.997], [0.36, 3.476, 12.888], [2.006, 3.444, 6.378], [3.804, 8.828, 10.593], [9.753, 10.49, 5.846], [1.272, 7.04, 8.074], [3.924, 8.008, 11.955], [5.799, 8.831, 5.919], [4.08, 10.364, 10.944], [2.869, 7.014, 5.892], [1.923, 1.646, 11.448], [7.788, 0.97, 8.969], [6.238, 1.427, 8.758], [0.658, 9.84, 6.342], [7.512, 4.411, 10.389], [2.009, 0.063, 5.788], [9.276, 5.846, 8.882], [0.725, 9.852, 7.951], [8.105, 0.636, 10.517], [7.196, 0.892, 14.019], [3.978, 0.544, 7.575], [3.627, 3.347, 6.2], [3.032, 7.542, 13.207], [0.101, 10.356, 10.348], [5.976, 8.555, 7.512], [4.214, 4.76, 5.601], [7.401, 4.099, 7.711], [8.661, 9.47, 18.646], [0.058, 7.911, 10.131], [3.934, 2.105, 9.832], [7.016, 5.107, 11.773], [0.405, 5.956, 9.06], [9.351, 0.031, 11.367], [3.54, 6.031, 13.551], [0.84, 9.234, 9.462], [7.218, 6.735, 11.733], [4.566, 9.791, 5.436], [4.319, 6.324, 6.096], [4.203, 0.753, 15.445], [0.909, 5.734, 10.613], [6.403, 4.248, 23.121], [8.99, 2.495, 24.22], [3.74, 9.498, 24.212], [9.862, 5.962, 20.592], [8.992, 9.495, 24.217], [7.843, 0.749, 24.645], [4.994, 5.996, 22.637], [2.272, 5.997, 22.832], [1.156, 4.248, 23.124], [4.623, 6.261, 20.617], [9.636, 5.549, 15.197], [9.92, 2.586, 20.592], [8.989, 5.994, 24.219], [5.034, 4.251, 24.596], [-0.212, 0.966, 16.894], [5.674, 4.277, 20.741], [-0.216, 7.75, 24.586], [9.034, 9.64, 15.638], [0.302, 5.721, 18.801], [1.156, 7.749, 23.116], [10.091, 7.529, 17.126], [7.842, 4.248, 24.648], [3.082, 0.199, 17.886], [-0.217, 4.244, 24.594], [7.549, 7.076, 16.933], [3.614, 7.941, 20.66], [3.551, 9.132, 16.317], [1.755, 4.209, 18.767], [0.91, 4.219, 20.903], [6.405, 7.743, 23.118], [1.8, 1.681, 14.018], [2.269, 2.5, 22.836], [6.146, 0.753, 20.961], [5.373, 4.501, 17.317], [5.969, 9.249, 15.771], [-0.255, 2.49, 22.638], [4.818, 2.383, 20.492], [7.524, 5.994, 22.826], [6.199, 7.788, 20.975], [4.99, 2.506, 22.636], [6.406, 0.748, 23.118], [2.269, 9.499, 22.824], [-0.385, 9.397, 20.484], [5.032, 0.75, 24.585], [7.429, 0.703, 19.188], [4.816, 9.434, 20.566], [7.843, 7.741, 24.645], [8.838, 4.225, 20.886], [7.519, 2.5, 22.831], [2.593, 7.752, 24.643], [8.87, 0.704, 20.616], [3.74, 2.5, 24.222], [8.106, 4.291, 17.073], [1.154, 0.748, 23.118], [8.767, 7.783, 20.574], [2.593, 0.746, 24.644], [0.957, 0.696, 20.985], [-0.258, 9.499, 22.632], [5.034, 7.748, 24.589], [3.984, 5.984, 17.514], [6.725, 4.335, 18.61], [2.592, 4.251, 24.653], [3.741, 5.999, 24.222], [7.364, 7.82, 19.13], [4.992, 9.494, 22.629], [6.098, 9.521, 18.962], [6.074, 2.35, 18.977], [8.338, 5.91, 18.969], [-0.251, 5.993, 22.639], [0.71, 7.743, 21.023], [-0.217, 0.743, 24.592], [7.516, 9.495, 22.836], [9.491, 5.717, 17.276], [3.23, 7.887, 17.744], [5.737, 6.394, 18.922], [9.406, 2.517, 17.136], [6.514, 7.342, 15.438], [3.65, 2.002, 14.321], [3.587, 0.556, 20.544], [10.04, 1.004, 12.498], [9.636, 6.753, 12.411], [2.129, 0.885, 19.271], [7.979, 4.416, 12.902], [6.121, 5.743, 14.434], [0.086, 4.017, 17.11], [1.526, 7.517, 12.561], [7.603, 1.224, 17.02], [-0.086, 9.416, 17.007], [3.163, 8.558, 14.41], [8.757, 9.14, 11.957], [7.666, 7.941, 13.982], [4.729, 7.164, 15.975], [2.55, 4.763, 17.056], [0.748, 9.877, 18.818], [9.44, 4.158, 14.011], [3.257, 5.422, 19.455], [0.708, 2.333, 18.918], [1.478, 9.412, 16.157], [7.388, 0.058, 15.511], [8.608, 2.537, 18.898]]}, "run_times": ["melt and quench of 2 cells with the learned potential PET-MAD, 64 runs (172 atoms): 2,460 to 5,323 s each on 4 vCPUs (AMD EPYC, Intel Xeon).", "r²SCAN relaxation, 128 runs (172 atoms): 103 to 619 s each on 16 vCPUs (AMD EPYC, Intel Xeon).", "HSE06 single point, 4 runs (172 atoms): 422 to 573 s each on 16 vCPUs (AMD EPYC)."]}